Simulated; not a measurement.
{"formula": "SrZnF4", "space_group": "I4_1/a", "property": "point defect", "of": {"defect": "O on F's site"}, "method": {"name": "r²SCAN supercell at one k-point, searched from several starting structures in PBEsol, relaxed in VASP, given its energies by single points in our DFT code, corrected for its size, and set against HSE06's band edges", "program": "VASP 6.6.1 for the supercells' structures, with our DFT code for their energies, our DFT code for the band edges and the permittivity, and pydefect 0.10.1 for the correction", "known_error": "Twenty-four acceptors' levels were 0.26 eV from measured ones on average, and mostly too deep; formation energies were 0.5 eV off for Schottky and Frenkel pairs, nearly all in halides, and a like calculation of neutral oxygen vacancies was 0.8 eV off. All those tests but the oxygen vacancies' had VASP's energies for the supercells, and not our DFT code's. The cells weren't relaxed again in our DFT code, which would usually change the energies only slightly. A capture's relaxation and emission peak are more sensitive to that."}, "notes": ["Charges from +3 to −1 were calculated, in a supercell of 60 atoms whose images lie 10.4 Å apart. There, at one mean-value k-point, away from Γ, VASP relaxed 19 defect structures with PBEsol, and then, with r²SCAN, the best at each charge that the defect held. A relaxation stops, often at its first step in the second functional, once it is predicted to gain under 4 meV more in the first or 8 meV in the second, and that gain is counted. One that runs out of steps may have up to 50 meV left. The size correction (after Kumagai and Oba) uses a static permittivity of 8.0 to 11.6 by axis.", "The remaining notes are on the crystal's structure and ground state.", "The gap of a halide in r²SCAN is typically 25 to 35% too narrow, by our tests."], "caution": "Some of these results are doubtful; see the notes after them.", "values": {"host_band_gap_eV": 7.6, "stable_charges": [2, 1, 0, -1], "transition_levels": [{"charges": "+2/+1", "above_valence_band_eV": 1.23, "below_conduction_band_eV": 6.37}, {"charges": "+1/0", "above_valence_band_eV": 1.8, "below_conduction_band_eV": 5.8}, {"charges": "0/-1", "above_valence_band_eV": 3.55, "below_conduction_band_eV": 4.05}], "formation_energy_with_fermi_level_at_valence_band_top_eV": {"+2": -0.95, "+1": null, "0": 2.08, "-1": 5.63}, "formation_energy_with_fermi_level_in_mid_gap_eV": 1.83, "growth_for_these_energies": {"favours_the_defect": "most", "chemical_potentials_from_elements_at_0_K_eV": {"O": -1.1, "F": -2.8}, "in_equilibrium_with": ["the phases into which the crystal would decompose, in its place", "O₂ gas at 1000 K and 1 bar", "solid ZnF₂ from the Materials Project", "solid ZnO from the Materials Project"]}, "unpaired_electrons": {"+2": 1, "+1": null, "0": 1, "-1": 0}, "capture_of_a_carrier": {"charge_before": 0, "captures": "electron", "zero_phonon_line_eV": 4.05, "relaxation_energy_eV": 2.3, "mean_phonon_energy_meV": 29, "huang_rhys_factor": 79.7, "classical_barrier_to_nonradiative_capture_eV": 0.33, "emission_peak_if_radiative_eV": 1.75, "emission_width_at_300_K_eV": 0.85}}, "structure": {"origin_choice": 2, "cell": {"a": 5.445, "c": 11.635}, "sites": [["Sr", "4a", 0, 0.25, 0.125], ["Zn", "4b", 0, 0.25, 0.625], ["F", "16f", 0.1638, -0.0036, 0.7103]], "relaxed_in": "r²SCAN", "starting_structure": "a measured one from the Crystallography Open Database"}, "ground_state": {"method": "r²SCAN", "program": "our DFT code", "energy_above_hull_meV_per_atom": 17, "magnetic_order": "none"}, "notes_on_the_results": {"notes": ["Aligned by the mean electrostatic potential, HSE06's valence-band top lies 1.23 eV below r²SCAN's, and its conduction-band bottom 0.48 eV above r²SCAN's, whose gap is 5.89 eV with the supercell's settings. Unless it is said below, a deep level stays put while those edges move, so its depth changes by that edge's shift.", "The formation energies and levels are from single points in our DFT code with r²SCAN, at the same k-point, on the structures that VASP relaxed: the perfect cell's and the defect's at charges of +2, +1, 0 and −1. The elements' energies are our DFT code's too, as the chemical potentials are. The structures, the spins, the orbitals that decide which states count and the relaxation that follows a capture are VASP's. So are r²SCAN's own gap and band edges above, and the energy by which the perfect crystal traps a carrier, which therefore compares only roughly with the energies here. Any other structure's energy is VASP's, plus the two codes' difference at the nearest of those charges.", "At a charge of −1, it has 2 Zn at 1.87 to 1.98 Å and 2 Sr at 2.48 Å, where F had 1 Zn at 1.92 Å and 2 Sr at 2.48 to 2.50 Å, and lies 0.5 Å off the site. At a charge of 0, with one unpaired electron and 92% of the atoms' spin on one O, it has 1 Zn at 1.89 Å and 2 Sr at 2.54 to 2.58 Å, where F had 1 Zn at 1.92 Å and 2 Sr at 2.48 to 2.50 Å. At a charge of +1, with two unpaired electrons and 82% of the atoms' spin on one O, it has 1 Zn at 2.05 Å, 1 F at 2.20 Å and 1 Sr at 2.75 Å, where F had 1 Zn at 1.92 Å and 2 Sr at 2.48 to 2.50 Å (of which 1 Sr is now 3.11 Å away), and lies 0.6 Å off the site. At a charge of +2, with one unpaired electron and 71% of the atoms' spin on one O, it has 1 F at 1.40 Å, where F had 1 Zn at 1.92 Å and 2 Sr at 2.48 to 2.50 Å (of which 2 Sr are now 2.86 to 3.47 Å away and 1 Zn is now 2.22 Å away), and lies 1.0 Å off the site, and one F atom has moved 0.8 Å towards the defect's site.", "These energies put the crystal 17 meV per atom above its competing phases of other formulas, which is within the functional's error, so it is taken as level with them, which narrows the chemical potentials' range or fixes them.", "At a charge of 0 the defect can capture an electron from the conduction-band bottom, which frees 4.05 eV. The atoms then move, by 7.3 amu^½ Å in mass-weighted distance, and give 2.30 eV to phonons, so the emission peaks at 1.75 eV. Of that relaxation, 0.73 eV is the correction for the cell's size, mostly for the ions' polarisation beyond it. The motion and its forces are only those within the cell. By the forces that set off that motion, the phonons' mean energy is 29 meV, and so the Huang–Rhys factor is 80. That makes the band 0.61 eV wide at half its height in the cold, and 0.85 eV at 300 K. The two states' parabolas cross 0.33 eV up, which is the classical barrier to capture without light. Any error in HSE06's gap passes into these energies. Stiff modes rule the phonons' mean energy, so the Huang–Rhys factor is a lower bound. The electron is taken from its band's edge, though by this method it first traps itself in this crystal, by 0.64 eV, which would lower the zero-phonon line by as much. In our tests in GaN, this method's emission peaks were 0.15 to 0.9 eV too low.", "At a charge of +3 at least one starting structure didn't settle, or rearranged the whole cell, and is left out.", "F₂ and O₂ are taken as no richer than at 1000 K and 1 bar, and all else is at 0 K. With the Fermi level near enough to the valence-band top, or less than 1.97 eV below the conduction-band bottom, its energy is below zero, so it would form until it had pushed the Fermi level back.", "By this method, the last hole at a charge of +2 is bound hardly more deeply, if at all, than one that traps itself in the perfect crystal, which gains 1.53 eV with its self-interaction avoided. So it may belong or pass to the host, and that charge may not be stable. Each charge's spin was chosen at a k-point that splits degenerate levels, and in PBEsol unless another came close there, so a higher one may be the true one. Only the nearest neighbours are listed, so longer bonds may be left out. HSE06 often makes so wide a gap too narrow, by a few tenths of an eV or, in the widest, by over 2 eV, so levels may lie further from one edge or both than is given, and one just inside the true gap may be missed. The edges' error also passes into the formation energies of charged states, and of those with a shallow or localised carrier.", "Another form of this crystal is 2 meV per atom lower, so this one may be unstable to a distortion that this supercell can't hold.", "With two or more holes, this defect may have a lower structure than the search found, since the atoms around it can then bond or move in more ways than were tried. So the values that this is likeliest to change aren't given, and the others are for the structures that were found."]}, "run_times": {"this_property": ["Our DFT code, r²SCAN single point (12 atoms, 75 k-points): 8 s on 4 vCPUs (AMD EPYC).", "Our DFT code, HSE06 single point with band energies (12 atoms, 32 k-points, bands at 1 k-point): 25 s on 16 vCPUs (AMD EPYC).", "Our DFT code, r²SCAN single point with band energies (12 atoms, 128 k-points, bands at 4 k-points): 9 s on 4 vCPUs (AMD EPYC).", "Our DFT code, r²SCAN DFPT Γ-point phonons, permittivity and Born charges with their ground state (12 atoms, 75 k-points, further k-points of its own for the field's response): 16 s on 16 vCPUs (AMD EPYC).", "pydefect, finite-size charge corrections, 23 runs: 1 to 3 s each on 4 vCPUs, summing to 50 s.", "Our DFT code, r²SCAN single point, 5 runs (60 atoms, 1 k-point): from 14 s (charged cell) to 41 s (spin-polarised) on 4 vCPUs (Intel Xeon), summing to 2.4 min.", "Its runs, timed or not, include those on the perfect crystal, and any on an element, but not those behind its hull of competing phases."]}}